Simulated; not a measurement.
{"formula": "Rb2TlAlAs2", "space_group": "Ibam", "property": "electric field gradients and quadrupole couplings", "method": {"name": "r²SCAN+rVV10", "program": "dft", "known_error": "In our tests on 74 crystals, 83 quadrupole couplings of various elements lay typically 10% from the measured ones, and within 25% four times in five, though small ones can be far off."}, "notes": ["The gradients are for atoms at rest. Vzz is the tensor's principal value of largest size. A coupling is the size of eQVzz/h, for the isotope's tabulated quadrupole moment Q (Stone, IAEA, INDC(NDS)-0833, 2021).", "Spin–orbit coupling is left out, which can move the gradients at and beside Tl. In our tests it moved some heavy elements' by next to nothing, and Bi's in Bi₂Se₃ by over half.", "We haven't compared a gradient at Tl with measurement, so the known error doesn't cover it.", "The remaining notes are on the crystal's structure and ground state.", "Without spin–orbit coupling, a narrow gap in r²SCAN+rVV10 of a compound of Sb, Te, Hg or Tl can be too wide as well as too narrow."], "caution": "Some of these results are doubtful; see the notes after them.", "structure": {"cell": {"a": 7.435, "b": 15.246, "c": 6.56}, "sites": [["Rb", "8j", 0.237, 0.1738, 0], ["Tl", "4a", 0, 0, 0.25], ["Al", "4b", 0.5, 0, 0.25], ["As", "8j", 0.1752, 0.4064, 0]], "relaxed_in": "r²SCAN+rVV10", "starting_structure": "a calculated one from the Alexandria database"}, "values": {"sites": {"Rb": {"Vzz_1e21_V_per_m2": -3.24, "asymmetry": 0.69, "isotope": "87Rb", "quadrupole_coupling_size_MHz": 10.5, "highest_NQR_line_MHz": 5.63}, "Tl": {"Vzz_1e21_V_per_m2": 11.6, "asymmetry": 0.03}, "Al": {"Vzz_1e21_V_per_m2": 0.44, "asymmetry": 0.04, "isotope": "27Al", "quadrupole_coupling_size_MHz": 1.57, "highest_NQR_line_MHz": 0.47}, "As": {"Vzz_1e21_V_per_m2": 2.83, "asymmetry": 0.94, "Vzz_axis": "along c", "isotope": "75As", "quadrupole_coupling_size_MHz": 21.3, "highest_NQR_line_MHz": 12.1}}}, "ground_state": {"method": "r²SCAN+rVV10", "program": "dft", "energy_above_hull_meV_per_atom": 73, "magnetic_order": "none"}, "notes_on_the_results": {"notes": ["By Löwdin's projections, As's p orbital along the axis of Vzz holds 1.29 electrons, and the two across it 1.41 each on average. These counts move charge from anions to cations, so they compare only between sites with like neighbours, and to about 0.03 electron. In our tests an imbalance of under 0.2 electron followed the gradient poorly.", "Where the asymmetry is near 1, Vzz's sign and axis say little."]}, "run_times": {"this_property": ["r²SCAN+rVV10 single point with electric field gradients (12 atoms, 120 k-points): 33 s on 4 vCPUs (Intel Xeon).", "r²SCAN+rVV10 single point (12 atoms, 120 k-points): 49 s on 4 vCPUs (Intel Xeon).", "Together these used 5.5 vCPU-minutes."]}}